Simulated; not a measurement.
{"formula": "Sr3MgMn2O7", "space_group": "Pmm2", "property": "band gap", "method": {"name": "HSE06, without phonons or spin–orbit coupling", "program": "dft", "known_error": "In our tests HSE06 left no gap in two magnets that are measured to have one of about 1 eV or more."}, "notes": ["The calculation keeps the crystal's symmetry, so it could miss a gap that needs orbitals or charges to order, or atoms to pair.", "The remaining notes are on the crystal's structure and ground state.", "r²SCAN+U can choose the wrong magnetic order, or give one to a crystal that really has none."], "caution": "The crystal's structure or ground state is in some doubt; see the notes after the results.", "structure": {"cell": {"a": 3.701, "b": 3.968, "c": 11.588}, "sites": [["Sr", "1a", 0, 0, 0], ["Sr", "1a", 0, 0, 0.3023], ["Sr", "1d", 0.5, 0.5, 0.526], ["Mg", "1d", 0.5, 0.5, 0.8126], ["Mn", "1a", 0, 0, 0.6993], ["Mn", "1d", 0.5, 0.5, 0.1519], ["O", "1a", 0, 0, 0.5228], ["O", "1b", 0, 0.5, 0.1502], ["O", "1b", 0, 0.5, 0.7209], ["O", "1c", 0.5, 0, 0.1508], ["O", "1c", 0.5, 0, 0.783], ["O", "1d", 0.5, 0.5, 0.322], ["O", "1d", 0.5, 0.5, 0.9804]], "relaxed_in": "r²SCAN+U (U = 1.7 eV on Mn)", "starting_structure": "a calculated one from the Materials Project"}, "values": {"band_gap_eV": 0.0, "sizes_of_the_largest_moments_within_atomic_spheres_μB": {"Mn": 3.79}}, "ground_state": {"method": "r²SCAN+U", "program": "dft", "energy_above_hull_meV_per_atom": 65, "band_gap_eV": 0.0, "magnetic_order": "ferrimagnetic", "kind_of_order_is_decided_in_this_method": false}, "notes_on_the_results": {"notes": ["Neither spin has a gap at the Fermi level in HSE06.", "The remaining notes are on the crystal's structure and ground state.", "Learned potentials relaxed some other structures of this formula and put them higher, and DFT didn't calculate them, so one may still be lower.", "The magnetic order is undecided, since the lowest states are too close to rank with confidence.", "The crystal comes out as a metal with its U, which suits insulators: a U favours moments, and an order of charges or orbitals that would open a gap can be missed."]}, "run_times": {"this_property": ["HSE06 single point with band energies (26 atoms, 48 k-points, bands at 4 k-points, spin-polarised): 14 min on 16 vCPUs (AMD EPYC).", "HSE06 single point with band energies (26 atoms, 48 k-points, bands at 4 k-points, spin-polarised): 6.0 min on 32 vCPUs (AMD EPYC).", "PBEsol+U single point, 2 runs (26 atoms, 8 k-points, spin-polarised): 20 to 21 s each on 4 vCPUs (AMD EPYC).", "PBEsol+U search for the lowest filling of the orbitals (26 atoms, 8 k-points, spin-polarised, light settings): 54 s on 4 vCPUs (AMD EPYC).", "Together these used 7.1 vCPU-hours."]}}